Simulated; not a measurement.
{"formula": "Rb3TlI4", "space_group": "I4/mmm", "property": "Bader charges", "method": {"name": "r²SCAN+rVV10, with Bader's analysis of the density", "program": "our DFT code", "known_error": "In our tests on over 100 crystals, our DFT code's and VASP's mean charges of an element differed by 0.01 e in the median, and by about 0.3 e at most, in perchlorates, where our DFT code's match a calculation with all the electrons."}, "notes": ["A Bader charge is not an oxidation state: in a salt it's usually smaller, and in an alloy it also counts how the atoms share the space.", "Our own script averages the atoms' charges, and gives any maximum of the density on a bond between two like atoms of a non-metal or metalloid to those atoms.", "The values leave out spin–orbit coupling.", "The remaining notes are on the crystal's structure and ground state.", "Without spin–orbit coupling, the gap in r²SCAN+rVV10 of a halide of Tl or Pb is typically about 10% too narrow.", "With spin–orbit coupling a gap in r²SCAN+rVV10 is usually too narrow, so it needn't be nearer the real one than the gap without."], "values": {"mean_charges_e": {"Rb": 0.82, "Tl": 0.61, "I": -0.77}, "mean_basin_volumes_Å3": {"Rb": 30.2, "Tl": 36.2, "I": 60.9}}, "structure": {"cell": {"a": 7.21, "c": 14.431}, "sites": [["Rb", "2a", 0, 0, 0], ["Rb", "4d", 0, 0.5, 0.25], ["Tl", "2b", 0, 0, 0.5], ["I", "4c", 0, 0.5, 0], ["I", "4e", 0, 0, 0.256]], "relaxed_in": "r²SCAN+rVV10", "starting_structure": "a calculated one from the Alexandria database"}, "ground_state": {"method": "r²SCAN+rVV10", "program": "our DFT code", "energy_above_hull_meV_per_atom": 9, "magnetic_order": "none"}, "repeats": [{"of": "Bader's analysis", "report": ["The program critic2 divided VASP's r²SCAN+rVV10 density of our DFT code's structure among the atoms by Bader's method.", "Bader charges, in e, as each element's mean: Rb +0.82, Tl +0.61 and I −0.76."]}], "run_times": {"this_property": ["Our DFT code, r²SCAN+rVV10 single point with Bader charges (8 atoms, 5×5×5 k-mesh): 32 s on 4 vCPUs (Intel Xeon)."]}}